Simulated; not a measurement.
{"formula": "Pd3CuSb8", "space_group": "R-3", "property": "Bader charges", "method": {"name": "r²SCAN, with Bader's analysis of the density", "program": "our DFT code", "known_error": "In our tests on over 100 crystals, our DFT code's and VASP's mean charges of an element differed by 0.01 e in the median, and by about 0.3 e at most, in perchlorates, where our DFT code's match a calculation with all the electrons."}, "notes": ["Sites are numbered by element in the order of the structure's list, and are given only where an element's atoms differ by 0.05 e or more.", "A Bader charge is not an oxidation state: in a salt it's usually smaller, and in an alloy it also counts how the atoms share the space.", "Our own script averages the atoms' charges, and gives any maximum of the density on a bond between two like atoms of a non-metal or metalloid to those atoms.", "Electrons between the atoms, as in an electride, count as an atom's unless the density has a maximum there.", "The values leave out spin–orbit coupling."], "structure": {"cell": {"a": 9.187, "c": 11.314}, "sites": [["Pd", "9d", 0.5, 0, 0.5], ["Cu", "3b", 0, 0, 0.5], ["Sb", "6c", 0, 0, 0.1254], ["Sb", "18f", 0.0025, 0.2502, 0.6239]], "relaxed_in": "r²SCAN", "starting_structure": "a calculated one, made by putting other elements into a structure from the Materials Project or the Crystallography Open Database and relaxing it with the learned potential PET-OMat"}, "values": {"mean_charges_e": {"Pd": -0.54, "Cu": -0.12, "Sb": 0.22}, "charges_of_unlike_sites_e": {"Sb1": 0.26, "Sb2": 0.2}, "mean_basin_volumes_Å3": {"Pd": 19.8, "Cu": 15.1, "Sb": 25.2}}, "ground_state": {"method": "r²SCAN", "program": "our DFT code", "energy_above_hull_meV_per_atom": 32, "magnetic_order": "none"}, "run_times": {"this_property": ["Our DFT code, r²SCAN single point with Bader charges (12 atoms, 432 k-points): 18 s on 16 vCPUs (AMD EPYC)."]}}